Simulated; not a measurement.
{"material": "amorphous SiO₂/largely crystalline HfO₂ with an oxide layer of 75% Be and 25% Sr", "family": "dipole layers between amorphous silica and largely crystalline hafnia", "design": {"dopant": "Be", "codopant": "Sr", "share": 25}, "added_cations_1e14_per_cm2": {"Be": 5.44, "Sr": 1.81}, "method": "Learned potentials made this structure. NEP89 quenched the two films, and PET-MAD relaxed them, and then, with every mass set to 25 u, melted the middle of the stack at 5000 K, held it at 3200 K for 4.5 ps, cooled it to 1400 K in 9 ps and then to 100 K, and relaxed it. r²SCAN at 500 eV (PAW, Γ point, dipole correction) then relaxed it for up to 12 steps, towards 0.12 eV/Å. Atoms tagged 0 stayed where the potentials put them, and those tagged 2 moved as one body. The undoped stacks' and crystalline oxides' values were calculated beforehand in the DFT code, with the same PAW files. A threshold shift is the vacuum step of a blank, which is the same stack with a layer of HfO₂, less this stack's.", "check_against_measurements": "This method missed its check: for six elements, differences between mean shifts were 0.32 V off, where 0.25 was allowed and predicting no change gives 0.44. That supports a large change's direction, and not its size. The other quantities are unchecked. No measured shift was compared for Be. Measured with Sr alone, in other stacks: the most negative of five caps of unknown dose (Kirsch et al., Applied Physics Letters, 2008), whose shifts were 0.25 to 0.6 V in size (Sivasubramani et al., VLSI Symposium 2007).", "limits": "There is no silicon channel, gate metal or fixed charge, and the layer was put at the interface by hand. The potentials have no explicit long-range electrostatics. PET-MAD's energies favour large dipoles more than r²SCAN's do, so it probably exaggerates differences between layers. The slab's free faces can set its gap. The melt's height is fixed by an assumed volume for each oxide, which the added thickness mostly repeats.", "note": "This is one small glass. Its step scatters from glass to glass by 0.6 to 1.2 V, depending on the layer, so only the mean of many is a prediction. A state's shares are as the DFT code divides it among the atoms, and another division would give other shares.", "zero_of_the_shifts": "The blank only adds HfO₂ to HfO₂, which should shift nothing, yet its vacuum step lies 0.26 ± 0.05 V from that of the stack with no layer, for an unknown cause. So the zero of these shifts is unsure by about that much, and those from the blank were mostly more negative than the measured ones.", "threshold_shift_of_all_cells_V": {"mean": -0.321, "standard_error": 0.072, "cells": 128, "mean_from_the_stack_with_no_layer": -0.056}, "r2SCAN": {"vacuum_step_hafnia_less_silica_eV": -1.66, "slab_gap_eV": 4.271, "highest_filled_state_shares": {"O": 0.94, "Si": 0.04, "Hf": 0.0, "Sr": 0.0, "Be": 0.02}, "lowest_empty_state_shares": {"O": 0.39, "Si": 0.0, "Hf": 0.61, "Sr": 0.0, "Be": 0.0}, "threshold_shift_V": 0.653, "largest_force_left_eV_per_angstrom": 0.111, "dopants": {"Be": {"effective_coordination_number": 3.12, "oxygen_bond_angstrom": 1.569, "share_of_its_oxygens_on_Si": 0.71, "share_of_its_oxygens_on_Hf": 0.47}, "Sr": {"effective_coordination_number": 5.1, "oxygen_bond_angstrom": 2.543, "share_of_its_oxygens_on_Si": 0.45, "share_of_its_oxygens_on_Hf": 0.64}}, "Si_O_Si_bridges": 41, "oxygens_on_one_Si": 14, "O_O_bonds": 0}, "structure_from_the_learned_potentials": {"cell_angstrom": [10.5, 10.5, 28.0], "elements": "O Si O Si O O O O O O Si O Si O O O O Si O Si O O O Si O O Si O O O O Si Si Si O O Si O Si O O O O O O O Si Si Si O Si O Si Si O Si O O O O Si O Si Si O O O O O O Si O O Hf O O Hf Hf Hf Hf O Hf O O Hf O Hf Hf Hf Hf O Hf O O O Hf O O Hf Hf O O O O O O O O O O O Hf Hf O O O O O Hf O Hf Hf O Hf Hf O O O Hf O O O O O O O Hf O O O O O O O Sr Be Be O Sr O Be O O O Be O Be Be O O", "tags": "0111001110100100101001000110011000001110001100011101000001111011111110112112122221121222211112211221122221221212112122212112111222211211111212111111111111111111", "positions_angstrom": [[3.092, 1.121, 7.645], [9.67, 8.718, 12.775], [5.46, 5.812, 9.667], [6.156, 0.518, 11.361], [2.183, 6.984, 5.854], [3.866, 6.94, 7.894], [1.636, 2.091, 9.787], [8.796, 8.584, 11.498], [3.731, 3.082, 10.938], [9.058, 6.115, 8.563], [3.277, 9.98, 10.63], [5.565, 9.463, 7.487], [1.804, 0.98, 8.61], [0.035, 4.848, 10.026], [3.583, 2.873, 5.831], [0.832, 9.074, 6.492], [8.832, 2.926, 10.694], [8.568, 6.41, 7.053], [2.278, 10.089, 9.361], [7.041, 9.083, 8.048], [3.903, 4.361, 8.128], [9.75, 7.396, 13.753], [1.005, 6.893, 8.166], [4.42, 4.039, 6.614], [9.868, 6.897, 6.163], [6.427, 7.238, 11.671], [5.305, 3.24, 11.202], [9.535, 0.22, 5.484], [8.294, 2.97, 8.114], [2.771, 0.636, 11.651], [4.884, 10.321, 10.587], [8.001, 0.454, 6.017], [0.483, 0.132, 6.219], [3.167, 1.306, 6.04], [6.786, 10.088, 5.279], [8.024, 4.979, 6.43], [2.092, 7.113, 11.2], [7.994, 5.354, 10.889], [9.337, 4.429, 11.039], [7.524, 7.674, 7.295], [7.779, 2.079, 5.838], [0.487, 0.898, 7.666], [7.049, 8.784, 9.591], [10.388, 5.051, 17.853], [7.997, 10.326, 7.546], [5.934, 3.531, 6.82], [3.774, 6.914, 6.25], [7.69, 2.462, 9.63], [2.393, 2.178, 11.251], [0.591, 7.254, 10.558], [7.532, 3.424, 6.762], [5.69, 4.636, 11.963], [3.947, 5.738, 9.001], [5.308, 9.598, 5.89], [4.627, 8.132, 5.538], [0.841, 7.464, 6.642], [4.285, 0.281, 5.472], [7.285, 0.958, 10.227], [6.46, 10.107, 12.705], [9.074, 9.857, 13.806], [1.533, 9.748, 13.949], [4.343, 5.45, 5.786], [0.019, 6.314, 9.315], [6.415, 5.78, 10.994], [6.24, 3.215, 9.849], [0.727, 9.274, 12.588], [1.614, 2.71, 12.518], [2.894, 6.009, 10.235], [0.807, 0.722, 14.283], [1.712, 0.873, 5.408], [10.193, 4.517, 14.098], [10.007, 4.53, 12.5], [3.671, 3.098, 20.714], [7.14, 10.247, 14.655], [2.442, 3.412, 16.908], [8.872, 8.344, 22.669], [1.364, 5.013, 16.582], [10.169, 3.093, 22.297], [2.257, 8.345, 21.196], [4.921, 3.093, 22.298], [6.392, 10.093, 20.906], [6.503, 1.542, 17.496], [3.133, 8.439, 11.139], [8.921, 6.592, 20.711], [8.85, 9.864, 18.584], [8.871, 1.346, 22.668], [10.168, 6.592, 22.296], [10.17, 10.092, 22.298], [7.506, 1.343, 21.193], [3.558, 6.795, 18.58], [4.835, 8.613, 18.405], [3.494, 2.978, 18.53], [6.16, 1.424, 15.487], [8.921, 10.092, 20.711], [3.623, 8.346, 22.672], [6.51, 4.852, 17.342], [2.342, 1.36, 19.099], [3.622, 4.85, 22.673], [2.256, 4.846, 21.197], [6.364, 8.164, 17.043], [5.977, 4.427, 15.46], [0.813, 4.844, 22.719], [3.622, 1.346, 22.671], [8.872, 4.845, 22.67], [1.144, 6.595, 20.908], [2.302, 8.407, 19.037], [8.922, 3.094, 20.71], [6.065, 8.342, 22.717], [7.775, 3.092, 16.882], [6.394, 3.093, 20.908], [7.605, 6.52, 16.99], [4.92, 10.092, 22.298], [0.904, 8.637, 17.141], [7.601, 8.244, 18.911], [6.064, 1.343, 22.72], [0.724, 5.664, 14.731], [1.143, 3.094, 20.91], [1.143, 10.095, 20.909], [7.507, 4.843, 21.193], [7.878, 1.223, 19.018], [2.256, 1.345, 21.197], [9.06, 6.579, 18.422], [10.338, 10.373, 17.388], [7.506, 8.344, 21.194], [3.48, 10.107, 18.585], [5.11, 6.337, 17.437], [5.205, 9.143, 15.516], [3.671, 10.095, 20.713], [4.92, 6.593, 22.297], [6.392, 6.593, 20.906], [3.672, 6.596, 20.713], [7.781, 4.973, 19.04], [8.689, 4.593, 14.661], [0.814, 8.344, 22.721], [0.442, 3.255, 14.801], [4.683, 1.087, 18.087], [7.335, 3.162, 14.908], [2.78, 4.901, 19.046], [9.838, 7.48, 16.515], [0.814, 1.343, 22.721], [2.205, 6.752, 17.037], [6.064, 4.842, 22.719], [7.325, 10.118, 17.071], [10.189, 8.252, 18.847], [9.765, 2.825, 18.492], [9.727, 0.666, 14.257], [8.984, 7.62, 15.197], [2.745, 9.754, 16.744], [4.704, 8.028, 13.17], [3.142, 9.822, 14.065], [7.456, 8.236, 10.92], [7.559, 8.318, 15.206], [5.423, 3.389, 18.195], [5.781, 1.965, 12.099], [3.726, 9.666, 15.518], [2.025, 6.859, 12.793], [0.886, 7.091, 13.982], [1.146, 2.249, 13.872], [8.491, 1.469, 14.569], [1.16, 8.518, 14.984]]}, "structure_after_r2SCAN": {"cell_angstrom": [10.5, 10.5, 28.0], "elements": "O Si O Si O O O O O O Si O Si O O O O Si O Si O O O Si O O Si O O O O Si Si Si O O Si O Si O O O O O O O Si Si Si O Si O Si Si O Si O O O O Si O Si Si O O O O O O Si O O Hf O O Hf Hf Hf Hf O Hf O O Hf O Hf Hf Hf Hf O Hf O O O Hf O O Hf Hf O O O O O O O O O O O Hf Hf O O O O O Hf O Hf Hf O Hf Hf O O O Hf O O O O O O O Hf O O O O O O O Sr Be Be O Sr O Be O O O Be O Be Be O O", "tags": "0111001110100100101001000110011000001110001100011101000001111011111110112112122221121222211112211221122221221212112122212112111222211211111212111111111111111111", "positions_angstrom": [[3.092, 1.121, 7.645], [9.672, 8.559, 12.424], [5.453, 5.727, 9.692], [6.147, 0.353, 11.084], [2.183, 6.984, 5.854], [3.866, 6.94, 7.894], [1.659, 2.073, 9.804], [8.818, 8.493, 11.129], [3.805, 2.964, 10.93], [9.058, 6.115, 8.563], [3.227, 9.918, 10.522], [5.565, 9.463, 7.487], [1.804, 0.98, 8.61], [0.066, 4.685, 9.793], [3.583, 2.873, 5.831], [0.832, 9.074, 6.492], [8.868, 2.747, 10.621], [8.568, 6.41, 7.053], [2.19, 10.038, 9.293], [7.041, 9.083, 8.048], [3.903, 4.361, 8.128], [9.704, 7.202, 13.344], [1.005, 6.893, 8.166], [4.42, 4.039, 6.614], [9.868, 6.897, 6.163], [6.526, 7.07, 11.631], [5.374, 3.101, 11.128], [9.535, 0.22, 5.484], [8.294, 2.97, 8.114], [2.738, 0.538, 11.587], [4.781, 10.388, 10.33], [8.001, 0.454, 6.017], [0.483, 0.132, 6.219], [3.167, 1.306, 6.04], [6.786, 10.088, 5.279], [8.024, 4.979, 6.43], [2.086, 7.041, 11.126], [8.064, 5.173, 10.768], [9.417, 4.254, 10.86], [7.524, 7.674, 7.295], [7.779, 2.079, 5.838], [0.487, 0.898, 7.666], [6.859, 8.791, 9.587], [10.305, 4.877, 17.408], [7.997, 10.326, 7.546], [5.934, 3.531, 6.82], [3.774, 6.914, 6.25], [7.706, 2.369, 9.546], [2.441, 2.108, 11.257], [0.557, 7.08, 10.561], [7.532, 3.424, 6.762], [5.838, 4.45, 11.934], [3.947, 5.738, 9.001], [5.308, 9.598, 5.89], [4.627, 8.132, 5.538], [0.841, 7.464, 6.642], [4.285, 0.281, 5.472], [7.284, 0.85, 10.009], [6.443, 9.826, 12.312], [9.06, 9.636, 13.528], [1.468, 9.62, 13.623], [4.343, 5.45, 5.786], [0.028, 6.222, 9.26], [6.508, 5.628, 10.941], [6.261, 3.123, 9.764], [0.7, 9.172, 12.24], [1.765, 2.655, 12.576], [2.882, 5.922, 10.209], [0.732, 0.58, 14.012], [1.712, 0.873, 5.408], [10.067, 4.331, 13.861], [10.19, 4.341, 12.26], [3.508, 2.888, 20.151], [7.098, 10.024, 14.254], [2.48, 3.131, 16.306], [8.708, 8.134, 22.105], [1.365, 4.752, 16.234], [10.005, 2.883, 21.733], [2.094, 8.136, 20.632], [4.757, 2.884, 21.735], [6.229, 9.884, 20.343], [6.389, 1.363, 16.916], [3.13, 8.359, 10.995], [8.757, 6.383, 20.147], [8.724, 9.66, 18.04], [8.708, 1.136, 22.105], [10.005, 6.383, 21.733], [10.006, 9.882, 21.734], [7.342, 1.134, 20.63], [3.461, 6.612, 18.017], [4.715, 8.377, 17.913], [3.416, 2.732, 17.976], [6.003, 1.194, 14.928], [8.757, 9.882, 20.148], [3.459, 8.136, 22.108], [6.412, 4.606, 16.724], [2.231, 1.142, 18.55], [3.459, 4.64, 22.109], [2.093, 4.637, 20.634], [6.256, 7.909, 16.558], [5.77, 4.171, 14.885], [0.649, 4.634, 22.155], [3.459, 1.137, 22.108], [8.709, 4.635, 22.106], [0.98, 6.386, 20.344], [2.177, 8.212, 18.5], [8.759, 2.884, 20.147], [5.902, 8.133, 22.153], [7.597, 2.883, 16.248], [6.23, 2.883, 20.344], [7.504, 6.266, 16.442], [4.756, 9.883, 21.734], [0.788, 8.469, 16.717], [7.456, 8.033, 18.363], [5.901, 1.133, 22.156], [0.553, 5.511, 14.496], [0.98, 2.884, 20.346], [0.98, 9.886, 20.345], [7.343, 4.634, 20.63], [7.722, 1.016, 18.461], [2.092, 1.135, 20.634], [8.936, 6.366, 17.904], [10.251, 10.227, 16.946], [7.342, 8.134, 20.63], [3.394, 9.916, 18.067], [5.002, 6.126, 16.861], [5.084, 8.944, 15.135], [3.508, 9.885, 20.15], [4.756, 6.383, 21.733], [6.229, 6.383, 20.343], [3.508, 6.386, 20.149], [7.656, 4.741, 18.48], [8.483, 4.336, 14.127], [0.651, 8.134, 22.157], [0.282, 3.114, 14.706], [4.587, 0.882, 17.553], [7.058, 2.916, 14.174], [2.602, 4.686, 18.401], [9.634, 7.411, 16.081], [0.651, 1.133, 22.157], [2.125, 6.589, 16.5], [5.901, 4.632, 22.155], [7.258, 9.923, 16.496], [10.054, 8.059, 18.399], [9.536, 2.644, 17.856], [9.652, 0.496, 13.927], [8.842, 7.433, 14.724], [2.608, 9.605, 16.276], [4.63, 7.662, 13.033], [3.072, 9.625, 13.697], [7.377, 8.184, 10.857], [7.375, 8.028, 14.675], [5.332, 3.182, 17.654], [5.931, 1.811, 11.989], [3.642, 9.512, 15.113], [2.072, 6.759, 12.706], [0.803, 6.926, 13.75], [1.116, 2.126, 13.825], [8.386, 1.299, 14.098], [1.03, 8.384, 14.619]]}, "run_times": ["melt and quench of 2 cells with the learned potential PET-MAD, 64 runs (160 atoms): 2,404 to 5,234 s each on 4 vCPUs (AMD EPYC, Intel Xeon).", "r²SCAN relaxation, 128 runs (160 atoms): 104 to 851 s each on 16 vCPUs (AMD EPYC, Intel Xeon).", "HSE06 single point, 4 runs (160 atoms): 372 to 573 s each on 16 vCPUs (AMD EPYC, Intel Xeon)."]}